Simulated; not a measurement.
{"formula": "Sc12Co5Ga", "space_group": "Immm", "property": "relaxed structure and formation energy", "method": {"name": "r²SCAN", "program": "dft", "known_error": "On magnetic metals in our tests, it missed measured formation enthalpies by 0.08 eV per atom and volumes by 2% on average. Its competing phases and elements may have used any of our builds. Put on one zero, their energies agreed within 0.13 meV per atom in nine of ten, but about one magnetic run in fifty ended in another state."}, "notes": ["A learned potential took the relaxation's first steps, and DFT finished it. No distortion of lower symmetry was looked for, except any that an order of spins or orbitals brings, so the crystal may be unstable against one.", "The hull is built from a list of measured and predicted phases of these elements, in the same method. Most of those were relaxed by a learned potential and then loosely by DFT, which in a few left the potential's cell as it was.", "In our tests the cohesive energies of 22 transition metals missed by 0.4 eV per atom on average, and a compound carries its elements' errors in proportion.", "The states at the Fermi level are averaged over about 0.1 eV.", "A label such as Sc1 counts that element's sites, in the structure's order.", "The formation energy is relative to hcp Sc (ferromagnetic in r²SCAN, unlike the real metal; the moments lower that metal by about 40 meV per Sc atom), ferromagnetic fcc Co (lower in r²SCAN than its usual form) and α-Ga.", "Our list of phases has no other structure of this formula, so none was compared.", "r²SCAN puts the magnetic metals Cr, Fe and Co too low in energy beside many of their compounds, so one that has been made can seem unstable, most of all where that element is among its competing phases. In our tests, the formation energies of CoSb, Co₂P, Zr₂Co, HfCo₂, FeGe, FeSi and Cr₃Si lay about 0.1 to 0.2 eV per atom above measured ones, but those of Pt's alloys with Cr or Fe (CrPt₃, FePt, FePt₃ and Fe₃Pt) lay about as far below.", "r²SCAN can give a metal moments that are too large, or that the real one lacks, and can choose the wrong order."], "values": {"formation_energy_eV_per_atom": -0.244, "energy_above_hull_meV_per_atom": 20, "cohesive_energy_eV_per_atom": 4.4, "band_gap_eV": 0.0, "states_at_fermi_level_per_eV_per_atom": 0.56, "unenhanced_sommerfeld_coefficient_mJ_per_K2_per_mol_of_atoms": 1.31, "density_g_per_cm3": 4.38, "volume_Å3_per_atom": 19.06, "magnetic_order": "antiferromagnetic", "kind_of_order_is_decided_in_this_method": true, "net_moment_μB_per_formula_unit": 0.0, "dimensions_of_bonding": 3, "is_polar": false, "nearest_neighbours_Å": {"Co–Co": 2.17, "Sc–Co": 2.51, "Sc–Ga": 2.96}, "neighbours": {"Sc1": "3 Co (1 at 2.52, 1 at 2.71 and 1 at 3.03 Å), 1 Ga at 2.96 Å and 9 Sc at 3.17 to 3.38 Å", "Sc2": "3 Co (1 at 2.51 and 2 at 2.67 Å), 1 Ga at 3.06 Å and 10 Sc at 3.18 to 3.37 Å", "Sc3": "4 Co (2 at 2.72, 1 at 2.78 and 1 at 2.84 Å), 9 Sc at 3.17 to 3.37 Å and 1 Ga at 3.41 Å", "Co1": "8 Sc (4 at 2.71 and 4 at 2.84 Å) and 2 Co at 3.05 Å", "Co2": "8 Sc (2 at 2.52, 4 at 2.67 and 2 at 2.78 Å) and 2 Co at 2.70 and 3.05 Å", "Co3": "1 Co at 2.17 Å and 8 Sc (2 at 2.51, 4 at 2.72 and 2 at 3.03 Å)", "Ga": "12 Sc (4 at 2.96, 4 at 3.06 and 4 at 3.41 Å) [icosahedron]"}, "lowest_mixture_of_other_formulas": [{"formula": "ScCo", "space_group": "Pm-3m", "share_of_atoms": 0.518, "formation_energy_eV_per_atom": -0.295, "structure_is_from": "the Materials Project"}, {"formula": "Sc", "share_of_atoms": 0.259}, {"formula": "Sc8CoGa3", "space_group": "P6_3mc", "share_of_atoms": 0.222, "formation_energy_eV_per_atom": -0.498, "structure_is_by_analogy": true}], "energy_above_that_mixture_meV_per_atom": 20}, "structure": {"cell": {"a": 8.565, "b": 8.803, "c": 9.099}, "sites": [["Sc", "8l", 0, 0.1917, 0.2329], ["Sc", "8m", 0.3053, 0, 0.3252], ["Sc", "8n", 0.2754, 0.18, 0], ["Co", "2a", 0, 0, 0], ["Co", "4g", 0, 0.3464, 0], ["Co", "4j", 0.5, 0, 0.1191], ["Ga", "2c", 0.5, 0.5, 0]], "relaxed_in": "r²SCAN", "before_relaxation": {"source": "a calculated one from the Alexandria database", "space_group": "Immm", "cell": {"a": 8.637, "b": 8.644, "c": 9.161}, "sites": [["Sc", "8l", 0, 0.1916, 0.2307], ["Sc", "8m", 0.304, 0, 0.3237], ["Sc", "8n", 0.2756, 0.1809, 0], ["Co", "2a", 0, 0, 0], ["Co", "4g", 0, 0.3468, 0], ["Co", "4j", 0.5, 0, 0.1212], ["Ga", "2c", 0.5, 0.5, 0]]}}, "notes_on_the_results": {"notes": ["The relaxed crystal is itself among the listed phases, one from Alexandria."]}, "run_times": {"relaxation_and_ground_state": ["The learned potential PET-OMat, first guess at the structure, which DFT may not use (18 atoms): 7 s on 4 vCPUs (Intel Xeon).", "r²SCAN single point (18 atoms, 3×3×3 k-mesh, spin-polarised): 6.2 min on 4 vCPUs (AMD EPYC).", "r²SCAN relaxation, 2 runs (spin-polarised): 45 s (18 atoms, 108 k-points, 6 steps) and 78 s (36 atoms, 54 k-points, 8 steps) on 16 vCPUs (AMD EPYC).", "r²SCAN single point (18 atoms, 5×5×5 k-mesh, light settings): 22 s on 4 vCPUs (AMD EPYC).", "r²SCAN single point, 15 runs (spin-polarised): from 21 s (18 atoms, 5×5×5 k-mesh, light settings) to 5.4 min (36 atoms, 96 k-points, light settings) on 16 vCPUs, summing to 22 min.", "r²SCAN single point with band energies (36 atoms, 128 k-points, bands at 92 k-points, spin-polarised): 2.3 min on 16 vCPUs (AMD EPYC).", "Together these used 7.5 vCPU-hours."]}}